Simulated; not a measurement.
{"formula": "MgI2", "space_group": "P-3m1", "property": "a calculation that gave no result", "of": "relaxed structure and ground state", "method": {"name": "AM05", "program": "VASP 6.6.1", "in_general": "The crystal is relaxed with density functional theory in VASP, a plane-wave PAW code, using AM05, a GGA functional, with spin. DFT starts from a learned potential's guess (PET-MAD or PET-OMat) where that lies near the starting structure, and from the starting structure too where the guess goes far. A few collinear magnetic orders are tried wherever a moment survives, and the relaxation keeps the starting symmetry unless such an order lowers it. All this is at 0 K, for perfectly ordered crystals, without zero-point energy, spin–orbit coupling, a Hubbard U or long-range dispersion forces. VASP gives the energies, forces and stresses, and our own optimiser moves the atoms and the cell, with the stress corrected for the finite cutoff."}, "notes": ["Its times may leave out other runs that it had begun."], "structure": {"relaxed_in": null, "starting_structure": "a measured one from the Crystallography Open Database", "before_relaxation": {"space_group": "P-3m1", "cell": {"a": 4.154, "c": 6.862}, "sites": [["Mg", "1a", 0, 0, 0], ["I", "2d", "1/3", "2/3", 0.2424]]}}, "notes_on_the_results": {"notes": ["The electrons did not reach self-consistency."]}, "run_times": {"this_calculation": ["VASP, AM05 single point (3 atoms, 75 k-points, spin-polarised, light settings): 11 s on 16 vCPUs (AMD EPYC).", "The learned potential PET-OMat, finite-difference Hessian to precondition DFT's relaxation (3 atoms): 9 s on 4 vCPUs (AMD EPYC).", "VASP, AM05 relaxation, with its SCF unconverged, 2 runs (3 atoms, 75 k-points): 6.8 to 9.1 min each on 16 vCPUs (AMD EPYC).", "VASP, check of an input that wasn't run, unfinished: 1 s on 16 vCPUs (AMD EPYC).", "Together these used 4.3 vCPU-hours."]}}